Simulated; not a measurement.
{"material": "amorphous Si₆₇H₂₅C₈ at 2.216 g/cm³", "family": "covalent amorphous films", "design": {"base": "Si", "second": "H", "second_percent": 25, "third": "C", "third_percent": 8, "fourth": null, "fourth_percent": 0, "packing": 99}, "nominal_atomic_percent": {"C": 8.0, "H": 25.0, "Si": 67.0}, "method": "One cell of this glass, which learned potentials quenched from the melt and DFT then relaxed. One cell's values scatter about the glass's. Springs hindered gas molecules from forming while it was hot, and where there is Si they also hinder any O from bonding to C or H. The density is an input. So fast a quench leaves far more dangling bonds than a real film has, and the composition may really crystallise or unmix. VASP then calculated the cells in r²SCAN+rVV10 at one k-point, without spin. A learned potential proposes how the ions follow a strain or a field, and directions in which it slides are pinned. That can leave one cell's modulus a fifth too high. The moduli are Voigt's averages, an upper bound. Neighbours are counted within 0.4 Å of the sum of their covalent radii but not across four-membered rings, and their means are over the atoms other than hydrogen. The mean bond length averages each kind of bond's median, and leaves out bonds to hydrogen. The formation energy is from the elements' crystals and molecules, with no correction. The electrons' responses are plain r²SCAN's. The spectrum is of independent electrons on a finer mesh, with the empty bands raised by HSE06's shift. The index is at 633 nm, from ε∞ in a finite field, with that spectrum's dispersion.", "check_against_measurements": {"summary": "Against measurements on deposited films, at their measured densities, this method's mean error, and its root-mean-square error in a change, were: Young's modulus 15% high and 31% (9 cases, and 4 with no value); index 31% high and 76% (10 cases, and 7 with no value); dielectric constant κ 4% low and 23% (13 cases, and 1 with no value). Over amorphous materials of all sorts, they were 1% high and 2% for 50 bond lengths, and 1% high and 13% for 53 coordination numbers. The index did no better than predicting no change. No formation energy or thermal conductivity was compared.", "properties": {"Young's modulus": {"bar": "missed, with an error in a change of 31%, against a bar of 22% and 143% for predicting no change", "least_change_taken_as_resolved": "37%"}, "dielectric constant κ": {"bar": "missed, with an error in a change of 23%, against a bar of 15% and 40% for predicting no change", "least_change_taken_as_resolved": "27%"}, "mean bond length": {"bar": "missed, with an error in a change of 2.7% among films, against a bar of 2% and 22% for predicting no change", "least_change_taken_as_resolved": "4%"}, "mean coordination number": {"bar": "missed, with an error in a change of 13% (15% among films), against a bar of 10% and 69% for predicting no change", "least_change_taken_as_resolved": "17%"}}, "failed": {"refractive index": "an error in a change of 76%, against a bar of 3.5% and 18% for predicting no change"}}, "caution": "Some of these results are doubtful; see the notes after them.", "atoms_in_the_cell": {"C": 10, "H": 30, "Si": 81}, "density_g_per_cm3": 2.216, "youngs_modulus_gpa": 101.945, "mean_coordination": 3.967, "mean_bond_length_angstrom": 2.301, "formation_energy_ev_per_atom": 0.191, "pressure_gpa": 2.195, "bulk_modulus_gpa": 70.438, "shear_modulus_gpa": 40.493, "hse06_gap_between_levels_at_gamma_ev": 0.163, "failures": ["It gave no response to a field. Its gap in r²SCAN is under 0.25 eV, which is too narrow for a finite field."], "structure_from_the_learned_potential": {"cubic_cell_side_angstrom": 12.203, "positions_angstrom": {"C": [[10.979, 5.001, 5.156], [4.85, 0.315, 3.838], [10.088, 2.939, 3.273], [9.736, 10.528, 5.275], [11.962, 5.21, 4.087], [0.411, 0.607, 3.28], [4.347, 11.98, 5.155], [6.373, 0.282, 3.771], [6.738, 9.295, 5.289], [6.386, 8.869, 3.867]], "H": [[5.874, 9.241, 5.954], [4.552, 0.476, 5.968], [6.788, 1.006, 3.068], [9.688, 9.778, 6.064], [9.232, 2.355, 2.962], [1.478, 0.602, 3.476], [3.27, 11.825, 5.115], [8.941, 11.255, 5.437], [9.861, 0.522, 3.196], [10.991, 2.489, 2.881], [4.81, 0.672, 1.367], [0.217, 1.059, 2.313], [4.137, 8.891, 4.973], [0.035, 11.792, 3.283], [12.096, 1.175, 4.045], [9.843, 7.501, 5.321], [11.939, 7.088, 8.952], [10.02, 3.935, 2.836], [5.777, 9.634, 3.381], [5.779, 7.961, 3.878], [6.799, 0.504, 4.75], [7.946, 5.978, 11.621], [10.685, 11.057, 5.384], [7.515, 8.668, 5.733], [4.442, 11.893, 3.037], [2.146, 10.635, 3.268], [10.024, 11.305, 7.695], [6.735, 11.504, 3.465], [4.806, 11.028, 5.42], [7.103, 10.32, 5.322]], "Si": [[3.586, 7.985, 9.15], [0.06, 0.786, 11.855], [3.942, 9.081, 0.984], [7.705, 3.042, 5.738], [3.219, 11.442, 10.57], [3.505, 2.327, 9.48], [2.312, 0.42, 0.253], [9.827, 3.975, 12.147], [1.443, 6.071, 1.035], [0.347, 9.656, 1.185], [3.54, 6.912, 1.717], [2.841, 8.189, 5.078], [2.471, 2.703, 5.101], [4.406, 3.855, 0.036], [9.448, 11.718, 2.198], [4.797, 5.306, 5.025], [2.184, 7.972, 7.296], [1.386, 4.412, 3.883], [8.498, 6.201, 2.827], [9.661, 9.797, 3.551], [7.918, 8.464, 2.829], [7.159, 8.181, 9.648], [9.254, 7.207, 9.411], [5.538, 6.909, 8.652], [11.666, 5.379, 6.919], [2.266, 6.115, 9.561], [11.274, 2.023, 6.749], [5.878, 10.04, 0.075], [8.361, 5.132, 8.839], [6.939, 7.085, 11.761], [7.833, 3.003, 0.63], [1.296, 9.73, 4.422], [4.178, 2.075, 3.562], [7.899, 8.98, 0.553], [9.556, 3.464, 9.823], [2.374, 10.683, 1.606], [7.966, 0.606, 0.689], [8.514, 1.427, 9.214], [7.969, 5.231, 6.558], [5.746, 0.102, 0.359], [3.039, 6.212, 3.876], [6.541, 10.416, 9.995], [6.802, 1.64, 7.561], [10.096, 6.103, 1.088], [0.227, 9.275, 7.667], [10.076, 3.224, 5.113], [1.898, 1.05, 8.489], [6.07, 6.501, 6.466], [9.85, 10.007, 11.259], [6.917, 4.57, 2.217], [5.181, 1.014, 10.454], [11.034, 11.272, 0.605], [3.064, 9.194, 11.054], [11.888, 2.989, 0.22], [5.504, 11.921, 8.487], [3.487, 4.181, 6.564], [11.484, 3.645, 8.508], [11.738, 8.734, 3.157], [6.14, 4.74, 9.38], [0.769, 8.788, 11.295], [3.228, 2.36, 1.381], [5.381, 5.778, 0.88], [5.994, 3.558, 4.089], [3.17, 11.336, 8.185], [0.506, 4.035, 10.513], [5.056, 3.204, 8.012], [12.194, 0.244, 9.608], [2.83, 4.172, 10.614], [1.399, 3.797, 1.621], [0.457, 6.415, 11.091], [9.46, 6.087, 4.987], [11.902, 6.403, 2.649], [1.311, 10.979, 6.423], [10.984, 7.429, 7.82], [1.77, 5.646, 7.339], [8.313, 11.811, 10.73], [11.868, 10.136, 9.776], [10.336, 0.478, 8.168], [6.256, 3.096, 11.083], [1.165, 1.175, 6.319], [10.455, 7.555, 11.444]]}}, "structure_relaxed_by_dft": {"cubic_cell_side_angstrom": 12.203, "positions_angstrom": {"C": [[10.954, 5.032, 5.181], [4.849, 0.267, 3.829], [10.098, 2.949, 3.243], [9.746, 10.553, 5.266], [11.961, 5.262, 4.123], [0.392, 0.624, 3.271], [4.354, 11.931, 5.153], [6.378, 0.234, 3.755], [6.731, 9.346, 5.317], [6.362, 8.886, 3.906]], "H": [[5.874, 9.278, 6.001], [4.587, 0.418, 5.972], [6.789, 0.966, 3.053], [9.703, 9.806, 6.063], [9.225, 2.385, 2.919], [1.463, 0.623, 3.471], [3.269, 11.807, 5.13], [8.958, 11.292, 5.435], [9.853, 0.528, 3.174], [10.995, 2.491, 2.836], [4.816, 0.669, 1.372], [0.204, 1.096, 2.307], [4.125, 8.938, 4.864], [0.017, 11.805, 3.248], [12.063, 1.174, 4.047], [9.731, 7.523, 5.342], [11.978, 7.177, 8.976], [10.038, 3.96, 2.824], [5.747, 9.639, 3.397], [5.745, 7.978, 3.941], [6.81, 0.456, 4.737], [7.946, 5.906, 11.664], [10.705, 11.079, 5.35], [7.532, 8.739, 5.751], [4.441, 11.843, 3.026], [2.18, 10.61, 3.314], [10.086, 11.306, 7.687], [6.741, 11.454, 3.44], [4.791, 10.961, 5.399], [7.072, 10.382, 5.324]], "Si": [[3.564, 7.992, 9.185], [0.046, 0.834, 11.851], [4.003, 9.089, 1.098], [7.698, 2.977, 5.726], [3.27, 11.435, 10.604], [3.498, 2.334, 9.435], [2.292, 0.421, 0.271], [9.804, 4.016, 12.128], [1.427, 6.1, 1.02], [0.357, 9.673, 1.154], [3.534, 6.903, 1.729], [2.869, 8.189, 5.077], [2.488, 2.721, 5.096], [4.406, 3.837, 0.053], [9.444, 11.717, 2.173], [4.812, 5.28, 5.032], [2.201, 8.003, 7.302], [1.371, 4.417, 3.885], [8.482, 6.186, 2.845], [9.629, 9.796, 3.542], [7.874, 8.448, 2.854], [7.128, 8.129, 9.665], [9.225, 7.17, 9.376], [5.494, 6.889, 8.656], [11.654, 5.397, 6.931], [2.248, 6.096, 9.605], [11.249, 2.03, 6.716], [5.917, 10.031, 0.123], [8.343, 5.091, 8.801], [6.962, 7.036, 11.781], [7.842, 2.996, 0.625], [1.283, 9.702, 4.412], [4.182, 2.045, 3.565], [7.902, 8.948, 0.59], [9.541, 3.431, 9.809], [2.368, 10.665, 1.603], [7.973, 0.579, 0.647], [8.499, 1.374, 9.224], [7.899, 5.177, 6.547], [5.733, 0.108, 0.356], [3.039, 6.184, 3.886], [6.533, 10.358, 10.035], [6.786, 1.575, 7.542], [10.092, 6.135, 1.096], [0.241, 9.315, 7.662], [10.054, 3.228, 5.093], [1.907, 1.048, 8.452], [6.042, 6.523, 6.464], [9.982, 9.993, 11.185], [6.913, 4.543, 2.23], [5.161, 1.044, 10.445], [11.053, 11.292, 0.59], [3.218, 9.207, 11.125], [11.872, 3.047, 0.217], [5.48, 11.872, 8.539], [3.503, 4.183, 6.593], [11.469, 3.647, 8.497], [11.71, 8.753, 3.116], [6.114, 4.731, 9.368], [0.94, 8.86, 11.278], [3.213, 2.368, 1.397], [5.374, 5.765, 0.892], [5.984, 3.516, 4.094], [3.151, 11.299, 8.199], [0.516, 4.044, 10.486], [5.075, 3.173, 7.989], [0.015, 0.303, 9.598], [2.839, 4.145, 10.613], [1.39, 3.829, 1.616], [0.414, 6.495, 11.102], [9.409, 6.087, 5.024], [11.898, 6.43, 2.645], [1.313, 11.005, 6.391], [10.998, 7.453, 7.839], [1.767, 5.671, 7.36], [8.351, 11.73, 10.718], [11.981, 10.188, 9.787], [10.352, 0.487, 8.166], [6.266, 3.107, 11.083], [1.157, 1.218, 6.307], [10.413, 7.551, 11.404]]}}, "notes_on_the_results": {"known_limit": "A later test found that the cells of amorphous Si₆₇H₂₅C₈ at 2.216 g/cm³ (a packing of 99) have partly unmixed. On average, Si is 94% of the atoms in a cell's richer half and 48% in the other, where a random mix would give about 74% and 60%. The means over the cells may therefore depend on their size, and needn't be a uniform film's. "}, "run_times": ["melt and quenches on learned NEPs in LAMMPS, and an anneal on PET-MAD-S 1.6, 6 runs (119 to 121 atoms): 6,244 to 7,835 s each on 4 vCPUs (AMD EPYC).", "r²SCAN+rVV10 relaxation in VASP, 6 runs (119 to 121 atoms): 317 to 716 s each on 16 vCPUs (AMD EPYC, Intel Xeon).", "r²SCAN response to a field in VASP, 3 runs (119 to 121 atoms): 1,183 to 2,536 s each on 16 vCPUs (AMD EPYC, Intel Xeon).", "r²SCAN+rVV10 force constants in VASP, 3 runs (119 to 121 atoms): 438 to 765 s each on 16 vCPUs (AMD EPYC, Intel Xeon).", "r²SCAN+rVV10 elastic constants in VASP, 6 runs (119 to 121 atoms): 788 to 2,378 s each on 16 vCPUs (AMD EPYC, Intel Xeon).", "HSE06 levels in VASP, 4 runs (119 to 121 atoms): 95 to 521 s each on 16 vCPUs (AMD EPYC, Intel Xeon).", "r²SCAN optical spectrum in VASP, 4 runs (119 to 121 atoms): 379 to 663 s each on 16 vCPUs (AMD EPYC).", "r²SCAN response to a field in VASP, with no result: 138 s on 16 vCPUs (AMD EPYC)."]}